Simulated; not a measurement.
{"series": "Capture at the (+2/+1) level of P_Si in SiGe, ordered as zinc blende (the real alloy is random), alone and with a neighbouring defect", "what_changes": "the neighbour", "about": "These values are gathered from the members' own records, and the series may have further members that aren't given here. A pair of members is compared in the methods that have both. The methods disagree on it if two put it in opposite orders, each by more than any stated margin, and it's otherwise too close to tell if one is within that margin. Signs are counted likewise. A percentage is null where the mean size is within the margin. Agreement between methods doesn't show that they're right.", "quantities": [{"quantity": "the level above the valence band, in eV", "methods_and_checks": ["DFT, in supercells of 120 to 224 sites, with the screened hybrid HSE06, r²SCAN with 1/ε∞ of exact exchange (DD-r²SCAN), the middle-range hybrid HISS and plain r²SCAN. Each has its own band edges and its own curves, along the line between the two charges' minima. A small v is a vacancy. HSE06's levels passed their lab check, missing 55 measured ones, mostly in Si, Ge and GaN, by 0.13 eV on average (10% of the gap), while HISS's and r²SCAN's failed it. HSE06's differences within a host missed by 0.14 eV, nearly their own mean size, its only three in oxides were about 0.4 eV too shallow, and no gate oxide or silicon nitride was checked."], "members": [{"member": "P_Si–F_i", "note": "+1 is never the stable charge. Its own record has further notes."}, {"member": "P_Ge–P_Si", "note": "Its own record has further notes. The search for starts, in HSE06 or r²SCAN, met a state well under its own lowest P_Ge–P_Si(+2), at this charge or another, in which the host had rearranged further or another defect had formed. That state wasn't taken as a start.", "HSE06": 0.31, "r²SCAN": 0.04}, {"member": "P_Si–P_Si", "note": "Its own record has further notes."}]}, {"quantity": "the mean of the two charges' relaxation energies, in eV", "methods_and_checks": ["DFT, in supercells of 120 to 224 sites, with the screened hybrid HSE06, r²SCAN with 1/ε∞ of exact exchange (DD-r²SCAN), the middle-range hybrid HISS and plain r²SCAN. Each has its own band edges and its own curves, along the line between the two charges' minima. A small v is a vacancy. These missed their lab check: 20 in HSE06, mostly in GaN, were too large by 0.17 eV on average (53% of their mean), as an offset and not a factor, though changes within a host were good to 28%."], "members": [{"member": "P_Si–F_i", "note": "+1 is never the stable charge. Its own record has further notes.", "HSE06": 0.32, "DD-r²SCAN": 0.32, "HISS": 0.36}, {"member": "P_Ge–P_Si", "note": "Its own record has further notes.", "HISS": 0.5, "r²SCAN": 0.34}, {"member": "P_Si–P_Si", "note": "Its own record has further notes. HSE06's, DD-r²SCAN's and HISS's rest on an extended curve.", "r²SCAN": 0.01}]}, {"quantity": "the classical barrier to capturing an electron, in eV, where the level is in the gap and the curves give one under 2.5", "methods_and_checks": ["DFT, in supercells of 120 to 224 sites, with the screened hybrid HSE06, r²SCAN with 1/ε∞ of exact exchange (DD-r²SCAN), the middle-range hybrid HISS and plain r²SCAN. Each has its own band edges and its own curves, along the line between the two charges' minima. A small v is a vacancy. These missed their lab check: half of 16 in HSE06 were 0.12 to 2.3 eV where the measured activation energy is under 0.09, so a high one doesn't show that the real capture is slow."], "members": [{"member": "P_Si–F_i", "note": "+1 is never the stable charge. Its own record has further notes. HSE06's, DD-r²SCAN's, HISS's and r²SCAN's rest on an extended curve."}, {"member": "P_Ge–P_Si", "note": "Its own record has further notes. HSE06's is 0.2 to 0.4, by where the extension begins."}, {"member": "P_Si–P_Si", "note": "Its own record has further notes. HSE06's, DD-r²SCAN's and HISS's rest on an extended curve.", "HSE06": 0.03, "DD-r²SCAN": 0.04, "HISS": 0.0}]}, {"quantity": "the classical barrier to capturing a hole, in eV, where the level is in the gap and the curves give one under 2.5", "methods_and_checks": ["DFT, in supercells of 120 to 224 sites, with the screened hybrid HSE06, r²SCAN with 1/ε∞ of exact exchange (DD-r²SCAN), the middle-range hybrid HISS and plain r²SCAN. Each has its own band edges and its own curves, along the line between the two charges' minima. A small v is a vacancy. These missed their lab check: half of 16 in HSE06 were 0.12 to 2.3 eV where the measured activation energy is under 0.09, so a high one doesn't show that the real capture is slow."], "members": [{"member": "P_Si–F_i", "note": "+1 is never the stable charge. Its own record has further notes.", "HSE06": 0.0, "DD-r²SCAN": 0.0, "HISS": 0.01, "r²SCAN": 0.04}, {"member": "P_Ge–P_Si", "note": "Its own record has further notes.", "HSE06": 0.01, "DD-r²SCAN": 0.03, "HISS": 0.01, "r²SCAN": 0.08}, {"member": "P_Si–P_Si", "note": "Its own record has further notes."}]}]}